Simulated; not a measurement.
{"formula": "Co2RhSn3", "space_group": "Cmmm", "property": "relaxed structure and formation energy", "method": {"name": "r²SCAN", "program": "our DFT code", "known_error": "On magnetic metals in our tests, it missed measured formation enthalpies by 0.08 eV per atom and volumes by 2% on average. Its competing phases and elements may have used any of our builds. Put on one zero, their energies agreed within 0.13 meV per atom in nine of ten, but about one magnetic run in fifty ended in another state."}, "notes": ["A learned potential took the relaxation's first steps, and DFT finished it. No distortion of lower symmetry was looked for, except any that an order of spins or orbitals brings, so the crystal may be unstable against one.", "The values with spin–orbit coupling rest on a further run, with no atom moved and the spins started along c. All the others leave it out.", "The hull is built from a list of measured and predicted phases of these elements, in the same method. Most of those were relaxed by a learned potential and then loosely by DFT, which in a few left the potential's cell as it was.", "In our tests the cohesive energies of 22 transition metals missed by 0.4 eV per atom on average, and a compound carries its elements' errors in proportion.", "The states at the Fermi level are averaged over about 0.1 eV.", "A label such as Sn1 counts that element's sites, in the structure's order.", "The formation energy is relative to ferromagnetic fcc Co (lower in r²SCAN than its usual form), fcc Rh and grey Sn.", "Our list of phases has no other structure of this formula, so none was compared.", "r²SCAN puts the magnetic metals Cr, Fe and Co too low in energy beside many of their compounds, so one that has been made can seem unstable, most of all where that element is among its competing phases. In our tests, the formation energies of CoSb, Co₂P, Zr₂Co, HfCo₂, FeGe, FeSi and Cr₃Si lay about 0.1 to 0.2 eV per atom above measured ones, but those of Pt's alloys with Cr or Fe (CrPt₃, FePt, FePt₃ and Fe₃Pt) lay about as far below. r²SCAN puts grey tin, the reference for Sn, about 0.1 eV per atom too far below white tin, the metal (against the real difference in Mehl et al., arXiv:2010.07168). So a metal's formation energy can be about 0.1 eV too high for each Sn atom, as our fit to measured intermetallics also finds, with a wide scatter. That changes its energy above the hull only where elemental Sn is a competing phase.", "r²SCAN can give a metal moments that are too large, or that the real one lacks, and can choose the wrong order."], "caution": "Some of these results are doubtful; see the notes after them.", "structure": {"cell": {"a": 5.3, "b": 9.464, "c": 4.314}, "sites": [["Co", "4e", 0.25, 0.25, 0], ["Rh", "2a", 0, 0, 0], ["Sn", "2b", 0.5, 0, 0], ["Sn", "4j", 0, 0.1718, 0.5]], "relaxed_in": "r²SCAN", "before_relaxation": {"source": "a calculated one, made by putting other elements into a structure from the Materials Project or the Crystallography Open Database and relaxing it with the learned potential PET-OMat", "space_group": "Cmmm", "cell": {"a": 5.403, "b": 9.355, "c": 4.29}, "sites": [["Co", "4e", 0.25, 0.25, 0], ["Rh", "2a", 0, 0, 0], ["Sn", "2b", 0.5, 0, 0], ["Sn", "4j", 0, 0.1756, 0.5]]}}, "values": {"formation_energy_eV_per_atom": -0.117, "energy_above_hull_meV_per_atom": 87, "cohesive_energy_eV_per_atom": 4.23, "band_gap_eV": 0.0, "states_at_fermi_level_per_eV_per_atom": 0.32, "unenhanced_sommerfeld_coefficient_mJ_per_K2_per_mol_of_atoms": 0.75, "density_g_per_cm3": 8.86, "volume_Å3_per_atom": 18.03, "magnetic_order": "antiferromagnetic", "kind_of_order_is_decided_in_this_method": true, "net_moment_μB_per_formula_unit": 0.0, "formation_energy_with_spin_orbit_eV_per_atom": -0.114, "band_gap_with_spin_orbit_eV": 0.0, "states_at_fermi_level_with_spin_orbit_per_eV_per_atom": 0.32, "dimensions_of_bonding": 3, "is_polar": false, "nearest_neighbours_Å": {"Co–Sn": 2.64, "Rh–Sn": 2.65}, "neighbours": {"Co": "6 Sn (4 at 2.64 and 2 at 2.71 Å), 2 Co at 2.65 Å and 2 Rh at 2.71 Å", "Rh": "6 Sn (2 at 2.65 and 4 at 2.70 Å) and 4 Co at 2.71 Å", "Sn1": "2 Rh at 2.65 Å and 4 Co at 2.71 Å", "Sn2": "4 Co at 2.64 Å, 2 Rh at 2.70 Å and 3 Sn (2 at 3.03 and 1 at 3.25 Å)"}, "lowest_mixture_of_other_formulas": [{"formula": "RhSn2", "space_group": "Fm-3m", "share_of_atoms": 0.5, "formation_energy_eV_per_atom": -0.407, "structure_is_by_analogy": true}, {"formula": "Co", "share_of_atoms": 0.333}, {"formula": "Sn", "share_of_atoms": 0.167}], "energy_above_that_mixture_meV_per_atom": 87}, "repeats": [{"of": "relaxation and ground state", "report": ["VASP relaxed Co₂RhSn₃ again in r²SCAN, from our DFT code's structure but with its own starting spins, with VASP's own PAW files and energies of the elements. Our DFT code's values are in brackets.", "It has space group Cmmm, with a = 5.299 Å (5.300 Å), b = 9.481 Å (9.464 Å), c = 4.302 Å (4.314 Å), and no atom shifted by more than 0.004 Å within the cell.", "Formation energy: −0.109 eV per atom (−0.117).", "Volume: 18.01 Å³ per atom (18.03).", "Gap: 0.00 eV (0.00).", "Net moment: 0.00 μB per formula unit (0.00).", "Largest site moment: 1.22 μB (1.25).", "Magnetism: antiferromagnetic, with no net moment. Spins are parallel out to 2.65 Å, and opposed in all of the Co–Co pairs at 4.30 Å and in all at 4.74 Å. The moments within atomic spheres, whose radii are about 0.4 of each atom's shortest bond and so grow with it, are Co ±1.22 μB.", "This is the lowest state found from 18 collinear starts. On one structure close to the final one, rougher runs with fewer k-points give the states these energies in meV per Co, by the share of Co–Co pairs that are opposed: this order (none at 2.65 Å, all at 4.30 Å, all at 4.74 Å and none at 5.30 Å), −60; none at 2.65 Å, all at 4.30 Å, none at 4.74 Å and none at 5.30 Å, −55; all at 2.65 Å, all at 4.30 Å, all at 4.74 Å and none at 5.30 Å (0.9 μB on Co), −26; none at 4.30 Å and all at 5.30 Å (0.6 μB on only half of the Co), −9.3; parallel, 0. With each relaxed and with the full k-points, this state lies 32 meV per Co below the state without moments. The list leaves out further states, from −4.9 up."], "run_times": {"this_calculation": ["The learned potential PET-OMat, finite-difference Hessian to precondition DFT's relaxation, 11 runs: from 7 s (6 atoms) to 15 s (24 atoms) on 4 vCPUs, summing to 2.1 min."]}}], "notes_on_the_results": {"notes": ["In its magnetic order, a distortion shifts atoms by up to 0.02 Å, which is averaged out in the structure that is given."]}, "run_times": {"relaxation_and_ground_state": ["Our DFT code, r²SCAN single point, 22 runs: from 9 s (6 atoms, 300 k-points, light settings) to 94 s (12 atoms, 150 k-points, spin-polarised, light settings) on 4 vCPUs (Intel Xeon), summing to 11 min.", "Our DFT code, r²SCAN single point, 8 runs: from 14 s (24 atoms, 96 k-points, light settings) to 2.4 min (24 atoms, 288 k-points, spin-polarised) on 16 vCPUs, summing to 6.7 min.", "Our DFT code, r²SCAN relaxation, 9 runs (spin-polarised): from 12 s (12 atoms, 180 k-points, 2 steps) to 1.9 min (24 atoms, 96 k-points, 4 steps) on 16 vCPUs (Intel Xeon), summing to 6.7 min.", "Our DFT code, r²SCAN relaxation (6 atoms, 360 k-points, 5 steps): 21 s on 4 vCPUs (Intel Xeon).", "Our DFT code, r²SCAN single point with band energies (24 atoms, 288 k-points, bands at 96 k-points, spin-polarised): 3.9 min on 16 vCPUs (Intel Xeon).", "Our DFT code, r²SCAN single point with density of states (24 atoms, 48 k-points, 384-point k-mesh for the density of states, spin-polarised): 33 s on 16 vCPUs (AMD EPYC).", "Our DFT code, r²SCAN+SOC single point with density of states (24 atoms, 48 k-points, 384-point k-mesh for the density of states): 3.9 min on 16 vCPUs (Intel Xeon).", "Together these used 6.5 vCPU-hours."]}}